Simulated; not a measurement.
{"formula": "BaCaNb4O12", "space_group": "P4/mmm", "property": "elastic stiffness", "method": {"name": "r²SCAN, from the stresses under small strains with the atoms relaxed, at 0 K", "program": "dft", "known_error": "In our tests of r²SCAN on semiconductors and insulators without moments, the bulk modulus was typically 6% from the measured one (167 crystals), and the shear modulus 4%, mostly too high (57)."}, "notes": ["The remaining notes are on the crystal's structure and ground state.", "The gap in r²SCAN is typically 20 to 30% too narrow, by our tests."], "caution": "Some of these results are doubtful; see the notes after them.", "structure": {"cell": {"a": 5.607, "c": 7.923}, "sites": [["Ba", "1a", 0, 0, 0], ["Ca", "1d", 0.5, 0.5, 0.5], ["Nb", "4i", 0, 0.5, 0.2533], ["O", "2e", 0, 0.5, 0.5], ["O", "2f", 0, 0.5, 0], ["O", "8r", 0.253, 0.253, 0.2574]], "relaxed_in": "r²SCAN", "starting_structure": "a calculated one from the Materials Project"}, "values": {"bulk_modulus_GPa": null, "shear_modulus_GPa": null, "young_modulus_GPa": null, "poisson_ratio": null, "elastically_stable": null, "elastic_constants_GPa": null, "density_g_per_cm3": 4.94}, "ground_state": {"method": "r²SCAN", "program": "dft", "energy_above_hull_meV_per_atom": 113, "magnetic_order": "none"}, "notes_on_the_results": {"notes": ["A strain of about 1% moves atoms by up to 0.18 Å, too far for the stresses to be taken as linear in it, so there are no reliable elastic constants. The crystal is very soft along that motion, or unstable. Atoms of the site O3, counting that element's sites in the structure's order, move furthest, one of them roughly along [110], under the strain ε₁ = −0.5%, ε₂ = −0.5%, ε₄ = +1.1%, ε₅ = +1.1%, ε₆ = +1% (x along a and y in the plane of a and b).", "A linear fit to the stresses all the same gives, in GPa, C₁₁ = 300, C₁₂ = 132, C₁₃ = 90.0, C₃₃ = 440, C₄₄ = 56.8, C₆₆ = 94.0 (atoms relaxed under strains of about 1%, x along a and y in the plane of a and b). Hill's mean of those gives a bulk modulus of 184 GPa and a shear modulus of 84.0 GPa. These numbers may be far off, and don't count as results.", "The remaining notes are on the crystal's structure and ground state.", "The crystal's relaxation began in space group Cmmm with 18 atoms in the primitive cell, and ended within 0.03 Å of the higher symmetry of space group P4/mmm."]}, "run_times": {"this_property": ["r²SCAN relaxation in a fixed cell for the elastic constants, 6 runs (18 atoms, 72 k-points): from 8 s (3 steps) to 27 s (8 steps) on 16 vCPUs, summing to 90 s."]}}